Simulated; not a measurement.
{"material": "amorphous SiO₂/largely crystalline HfO₂ with an oxide layer of 50% Ga and 50% Y", "family": "dipole layers between amorphous silica and largely crystalline hafnia", "design": {"dopant": "Ga", "codopant": "Y", "share": 50}, "added_cations_1e14_per_cm2": {"Ga": 3.63, "Y": 3.63}, "method": "Learned potentials made this structure. NEP89 quenched the two films, and PET-MAD relaxed them, and then, with every mass set to 25 u, melted the middle of the stack at 5000 K, held it at 3200 K for 4.5 ps, cooled it to 1400 K in 9 ps and then to 100 K, and relaxed it. r²SCAN at 500 eV (PAW, Γ point, dipole correction) then relaxed it for up to 12 steps, towards 0.12 eV/Å. Atoms tagged 0 stayed where the potentials put them, and those tagged 2 moved as one body. The undoped stacks' and crystalline oxides' values were calculated beforehand in the DFT code, with the same PAW files. A threshold shift is the vacuum step of a blank, which is the same stack with a layer of HfO₂, less this stack's.", "check_against_measurements": "This method missed its check: for six elements, differences between mean shifts were 0.32 V off, where 0.25 was allowed and predicting no change gives 0.44. That supports a large change's direction, and not its size. The other quantities are unchecked. No measured shift was compared for Ga. Measured with Y alone, in other stacks: −0.14 V for 0.1 nm of its oxide, and −0.22 V for 0.7 nm (Zheng et al., IEEE Transactions on Electron Devices, 2022).", "limits": "There is no silicon channel, gate metal or fixed charge, and the layer was put at the interface by hand. The potentials have no explicit long-range electrostatics. PET-MAD's energies favour large dipoles more than r²SCAN's do, so it probably exaggerates differences between layers. The slab's free faces can set its gap. The melt's height is fixed by an assumed volume for each oxide, which the added thickness mostly repeats.", "note": "This is one small glass. Its step scatters from glass to glass by 0.6 to 1.2 V, depending on the layer, so only the mean of many is a prediction. A state's shares are as the DFT code divides it among the atoms, and another division would give other shares.", "zero_of_the_shifts": "The blank only adds HfO₂ to HfO₂, which should shift nothing, yet its vacuum step lies 0.26 ± 0.05 V from that of the stack with no layer, for an unknown cause. So the zero of these shifts is unsure by about that much, and those from the blank were mostly more negative than the measured ones. This layer's mean shift is negative from the blank and positive from the stack with no layer, so the calculation doesn't show which way it moves a threshold.", "threshold_shift_of_all_cells_V": {"mean": -0.249, "standard_error": 0.071, "cells": 126, "mean_from_the_stack_with_no_layer": 0.009}, "r2SCAN": {"vacuum_step_hafnia_less_silica_eV": -2.3, "slab_gap_eV": 3.555, "highest_filled_state_shares": {"O": 0.95, "Si": 0.05, "Hf": 0.0, "Y": 0.0, "Ga": 0.0}, "lowest_empty_state_shares": {"O": 0.4, "Si": 0.0, "Hf": 0.58, "Y": 0.0, "Ga": 0.02}, "threshold_shift_V": 1.284, "largest_force_left_eV_per_angstrom": 0.101, "dopants": {"Ga": {"effective_coordination_number": 4.23, "oxygen_bond_angstrom": 1.87, "share_of_its_oxygens_on_Si": 0.29, "share_of_its_oxygens_on_Hf": 0.71}, "Y": {"effective_coordination_number": 5.66, "oxygen_bond_angstrom": 2.266, "share_of_its_oxygens_on_Si": 0.16, "share_of_its_oxygens_on_Hf": 0.84}}, "Si_O_Si_bridges": 45, "oxygens_on_one_Si": 7, "O_O_bonds": 0}, "structure_from_the_learned_potentials": {"cell_angstrom": [10.5, 10.5, 29.0], "elements": "O Si O O O Si Si Si Si O O Si O O O O Si O O O O O O Si O Si O O O O O Si O O O O Si O O Si O O Si O Si Si O O O Si Si Si Si O Si Si O Si O O O Si Si O O O O O O O O O O Hf O O O Hf Hf Hf O O O Hf O O O O Hf Hf Hf Hf O Hf Hf O O O O O Hf Hf O O O Hf Hf Hf O O O O O O O Hf O O O O O O O Hf O O Hf Hf Hf O O Hf O O O O Hf O O O O O O Hf O Y O O O O Ga Ga O Y Ga O Y O O O O Y Ga O", "tags": "10011101111111000001100011010111011110101011100001010001110100000111000122221112212121111111212211222121222122221112111221121212211122112211221211111111111111111111", "positions_angstrom": [[6.598, 4.476, 14.899], [4.524, 10.298, 5.877], [1.972, 4.996, 6.423], [3.079, 10.475, 9.797], [1.797, 4.685, 10.541], [5.472, 3.328, 14.787], [3.104, 3.962, 6.993], [0.356, 5.006, 11.211], [5.48, 9.665, 11.397], [0.759, 8.47, 10.438], [7.949, 6.709, 12.912], [0.539, 9.115, 11.893], [5.437, 1.072, 11.19], [7.532, 2.958, 10.325], [4.598, 0.019, 7.515], [3.506, 0.895, 5.214], [0.924, 6.164, 6.888], [7.426, 4.479, 6.27], [9.435, 8.549, 8.587], [9.975, 3.644, 11.129], [4.005, 9.814, 12.193], [1.912, 10.171, 6.818], [0.801, 6.593, 8.457], [9.848, 1.529, 6.221], [9.481, 9.581, 12.137], [7.16, 5.516, 12.205], [3.828, 8.836, 5.653], [8.669, 1.537, 12.143], [4.62, 3.964, 6.326], [3.396, 6.907, 13.012], [3.976, 6.153, 10.533], [10.41, 7.475, 9.465], [3.237, 8.404, 8.171], [1.681, 6.194, 15.234], [5.524, 8.002, 11.787], [0.58, 5.364, 12.77], [2.942, 0.26, 11.408], [7.57, 10.186, 7.47], [9.885, 1.215, 18.599], [2.565, 8.672, 6.697], [8.656, 0.168, 9.856], [9.697, 3.078, 6.628], [8.543, 3.052, 11.594], [5.586, 5.565, 12.569], [4.595, 6.713, 11.953], [2.15, 1.126, 6.096], [9.974, 0.565, 7.534], [9.91, 5.659, 6.504], [6.497, 2.114, 6.857], [3.369, 4.714, 10.083], [7.138, 0.727, 6.286], [8.37, 0.11, 11.443], [8.919, 4.444, 6.976], [8.658, 4.427, 8.594], [4.135, 9.626, 8.8], [7.323, 4.334, 9.503], [5.4, 9.373, 9.747], [4.611, 2.324, 11.792], [6.092, 4.233, 8.472], [3.073, 1.769, 11.978], [2.488, 2.455, 6.992], [8.942, 10.105, 8.352], [6.124, 3.7, 6.929], [1.508, 7.546, 6.214], [8.492, 1.073, 5.442], [7.217, 5.551, 10.55], [7.047, 9.877, 11.977], [10.007, 6.272, 10.515], [3.309, 4.565, 8.458], [6.03, 0.002, 5.341], [0.724, 1.404, 5.364], [4.342, 3.59, 10.774], [3.551, 2.707, 21.968], [5.302, 3.824, 22.25], [0.055, 5.234, 21.768], [5.295, 5.195, 23.719], [3.424, 9.335, 18.094], [6.948, 10.449, 19.722], [7.059, 5.388, 19.587], [7.054, 1.241, 23.359], [7.052, 10.484, 21.777], [6.938, 6.512, 17.402], [1.8, 10.445, 23.731], [5.325, 2.721, 18.571], [7.049, 7.958, 21.96], [5.868, 1.985, 15.734], [8.824, 1.505, 16.329], [0.271, 6.567, 17.778], [1.743, 8.141, 18.228], [3.493, 0.182, 19.679], [0.036, 5.371, 19.675], [0.168, 5.228, 16.319], [3.54, 5.235, 21.768], [8.741, 2.832, 17.913], [8.805, 3.823, 22.253], [8.798, 5.197, 23.72], [1.777, 4.097, 16.588], [3.747, 1.464, 17.932], [8.807, 10.445, 23.729], [5.302, 10.446, 23.733], [5.299, 9.076, 22.26], [3.54, 5.472, 19.638], [3.548, 10.483, 21.776], [5.327, 9.726, 16.136], [0.054, 2.708, 21.97], [3.545, 6.486, 23.353], [1.802, 3.825, 22.256], [1.931, 2.791, 18.238], [0.053, 10.485, 21.772], [0.048, 7.959, 21.963], [5.305, 2.388, 23.779], [1.794, 7.638, 23.783], [1.493, 9.317, 16.304], [5.303, 6.51, 19.572], [7.043, 1.399, 18.205], [3.553, 1.238, 23.359], [5.321, 9.268, 20.029], [6.954, 3.946, 18.111], [5.358, 4.028, 20.153], [1.804, 2.387, 23.786], [5.3, 7.635, 23.781], [0.622, 8.12, 13.188], [8.691, 9.523, 15.806], [7.047, 6.488, 23.349], [1.791, 1.275, 19.663], [7.044, 5.234, 21.764], [7.018, 0.32, 16.374], [8.8, 9.076, 22.256], [0.054, 1.236, 23.36], [5.254, 1.317, 19.998], [3.676, 3.965, 18.282], [10.382, 0.185, 16.781], [7.056, 2.709, 21.966], [8.795, 7.638, 23.78], [7.14, 9.352, 17.992], [1.803, 4.073, 20.07], [1.798, 9.076, 22.256], [3.547, 7.958, 21.969], [7.878, 4.094, 12.628], [1.839, 6.619, 19.699], [1.798, 5.196, 23.73], [8.803, 2.388, 23.786], [8.778, 9.663, 20.2], [0.048, 6.49, 23.353], [10.46, 9.238, 18.27], [8.78, 7.837, 17.651], [8.761, 3.995, 20.073], [5.179, 2.782, 13.276], [8.946, 4.172, 16.363], [1.411, 1.45, 16.687], [7.575, 5.4, 16.021], [0.11, 10.496, 19.86], [0.031, 3.912, 18.224], [5.274, 8.034, 17.908], [3.134, 5.299, 16.15], [1.471, 10.387, 12.002], [8.967, 8.113, 13.947], [9.062, 6.636, 15.653], [3.398, 6.617, 17.516], [4.148, 4.014, 15.422], [8.774, 6.516, 19.506], [3.267, 0.118, 16.178], [1.718, 6.596, 13.438], [1.781, 9.272, 20.073]]}, "structure_after_r2SCAN": {"cell_angstrom": [10.5, 10.5, 29.0], "elements": "O Si O O O Si Si Si Si O O Si O O O O Si O O O O O O Si O Si O O O O O Si O O O O Si O O Si O O Si O Si Si O O O Si Si Si Si O Si Si O Si O O O Si Si O O O O O O O O O O Hf O O O Hf Hf Hf O O O Hf O O O O Hf Hf Hf Hf O Hf Hf O O O O O Hf Hf O O O Hf Hf Hf O O O O O O O Hf O O O O O O O Hf O O Hf Hf Hf O O Hf O O O O Hf O O O O O O Hf O Y O O O O Ga Ga O Y Ga O Y O O O O Y Ga O", "tags": "10011101111111000001100011010111011110101011100001010001110100000111000122221112212121111111212211222121222122221112111221121212211122112211221211111111111111111111", "positions_angstrom": [[6.266, 4.611, 14.814], [4.524, 10.298, 5.877], [1.972, 4.996, 6.423], [3.072, 10.484, 9.764], [1.78, 4.671, 10.562], [5.323, 3.334, 14.578], [3.104, 3.962, 6.993], [0.327, 5.006, 11.202], [5.475, 9.65, 11.361], [0.806, 8.509, 10.352], [7.806, 6.669, 12.905], [0.554, 9.159, 11.79], [5.418, 1.022, 11.043], [7.5, 2.955, 10.334], [4.598, 0.019, 7.515], [3.506, 0.895, 5.214], [0.924, 6.164, 6.888], [7.426, 4.479, 6.27], [9.435, 8.549, 8.587], [9.938, 3.652, 11.126], [4.0, 9.835, 12.167], [1.912, 10.171, 6.818], [0.801, 6.593, 8.457], [9.848, 1.529, 6.221], [9.491, 9.591, 12.04], [7.081, 5.47, 12.165], [3.828, 8.836, 5.653], [8.651, 1.535, 12.151], [4.62, 3.964, 6.326], [3.402, 6.956, 13.008], [3.905, 6.182, 10.509], [10.417, 7.488, 9.444], [3.237, 8.404, 8.171], [1.613, 6.23, 15.106], [5.511, 7.999, 11.786], [0.519, 5.363, 12.775], [2.951, 0.283, 11.36], [7.57, 10.186, 7.47], [9.73, 1.045, 18.163], [2.565, 8.672, 6.697], [8.642, 0.204, 9.835], [9.697, 3.078, 6.628], [8.512, 3.05, 11.598], [5.5, 5.504, 12.46], [4.566, 6.722, 11.911], [2.15, 1.126, 6.096], [9.974, 0.565, 7.534], [9.91, 5.659, 6.504], [6.497, 2.114, 6.857], [3.345, 4.722, 10.067], [7.138, 0.727, 6.286], [8.354, 0.126, 11.412], [8.919, 4.444, 6.976], [8.658, 4.427, 8.594], [4.135, 9.626, 8.8], [7.323, 4.323, 9.486], [5.39, 9.312, 9.731], [4.654, 2.302, 11.66], [6.092, 4.233, 8.472], [3.11, 1.792, 11.914], [2.488, 2.455, 6.992], [8.942, 10.105, 8.352], [6.124, 3.7, 6.929], [1.508, 7.546, 6.214], [8.492, 1.073, 5.442], [7.222, 5.541, 10.529], [7.036, 9.888, 11.957], [10.016, 6.311, 10.53], [3.309, 4.565, 8.458], [6.03, 0.002, 5.341], [0.724, 1.404, 5.364], [4.352, 3.597, 10.704], [3.448, 2.459, 21.484], [5.198, 3.575, 21.765], [-0.049, 4.986, 21.283], [5.191, 4.946, 23.234], [3.34, 9.154, 17.593], [6.82, 10.28, 19.261], [6.942, 5.191, 19.145], [6.951, 0.992, 22.874], [6.949, 10.236, 21.292], [6.904, 6.4, 17.187], [1.697, 10.196, 23.246], [5.235, 2.518, 17.977], [6.946, 7.71, 21.475], [5.667, 2.114, 15.701], [8.714, 1.405, 15.872], [0.149, 6.427, 17.454], [1.677, 7.932, 17.793], [3.391, -0.02, 19.188], [-0.03, 5.182, 19.228], [0.045, 5.114, 15.93], [3.436, 4.986, 21.283], [8.632, 2.71, 17.473], [8.702, 3.574, 21.768], [8.695, 4.949, 23.235], [1.638, 3.946, 16.15], [3.573, 1.296, 17.477], [8.704, 10.197, 23.244], [5.199, 10.197, 23.248], [5.196, 8.827, 21.775], [3.473, 5.25, 19.172], [3.445, 10.235, 21.291], [5.239, 9.742, 15.62], [-0.049, 2.459, 21.486], [3.442, 6.237, 22.868], [1.699, 3.577, 21.771], [1.849, 2.62, 17.731], [-0.05, 10.237, 21.287], [-0.056, 7.711, 21.478], [5.202, 2.139, 23.294], [1.691, 7.39, 23.298], [1.342, 9.171, 15.858], [5.194, 6.328, 19.193], [6.997, 1.25, 17.809], [3.45, 0.99, 22.874], [5.212, 9.06, 19.56], [6.863, 3.808, 17.656], [5.233, 3.806, 19.652], [1.701, 2.139, 23.302], [5.196, 7.387, 23.296], [0.643, 8.127, 13.039], [8.603, 9.426, 15.488], [6.943, 6.24, 22.864], [1.646, 1.03, 19.172], [6.941, 4.985, 21.279], [6.938, 0.192, 15.98], [8.696, 8.827, 21.771], [-0.05, 0.988, 22.875], [5.131, 1.108, 19.456], [3.61, 3.82, 17.709], [10.273, 0.06, 16.347], [6.952, 2.46, 21.481], [8.692, 7.389, 23.295], [6.968, 9.228, 17.52], [1.739, 3.823, 19.581], [1.694, 8.827, 21.772], [3.444, 7.71, 21.484], [7.837, 4.083, 12.641], [1.766, 6.389, 19.29], [1.695, 4.947, 23.245], [8.7, 2.14, 23.301], [8.621, 9.322, 19.669], [-0.056, 6.241, 22.868], [10.457, 9.133, 17.881], [8.704, 7.764, 17.546], [8.646, 3.737, 19.606], [5.356, 2.662, 13.1], [8.832, 4.05, 15.895], [1.292, 1.314, 16.209], [7.536, 5.371, 15.733], [0.064, 10.368, 19.387], [-0.083, 3.767, 17.762], [5.174, 7.836, 17.526], [3.031, 5.135, 15.819], [1.47, 10.439, 11.948], [8.976, 8.047, 13.766], [8.991, 6.595, 15.455], [3.345, 6.442, 17.178], [3.842, 3.922, 14.799], [8.697, 6.287, 19.206], [3.12, -0.065, 15.693], [1.709, 6.621, 13.325], [1.771, 9.019, 19.622]]}, "run_times": ["melt and quench of 2 cells with the learned potential PET-MAD, 64 runs (164 atoms): 1,965 to 5,488 s each on 4 vCPUs (AMD EPYC, Intel Xeon).", "r²SCAN relaxation, 127 runs (164 atoms): 103 to 983 s each on 16 vCPUs (AMD EPYC, Intel Xeon).", "HSE06 single point, 4 runs (164 atoms): 441 to 606 s each on 16 vCPUs (AMD EPYC)."]}